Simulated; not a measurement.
{"fragment": "cyclo[CCHCHCHCH]", "formula": "C5H4", "face": "Al₃Ta(110)", "about": "Part of a network of reactions for the thermal atomic layer deposition of Al3Ta on itself. The slab was cut from the crystal at rev-vdW-DF2's lattice (a = 3.846, c = 8.550 Å), and is 8.1 Å thick, with its lowest 57% of atoms held and Al outermost. In rev-vdW-DF2 it had the lowest surface energy of 23 endings of 9 low-index faces that aren't polar, each in its smallest cell, at chemical potentials midway between those of the film's equilibria with its two neighbouring solids. In rev-vdW-DF2's tests of this slab with Cl, CO and an adatom, a finer k-mesh than the energies' moved an energy of adsorption by up to 0.01 eV (0.7%), a wider cell (where the site was the same) by 0.01 eV (0.6%), and more held layers by 0.04 eV (2.3%), where the percentages are of those energies' mean size.", "method": "Plane-wave PAW DFT. rev-vdW-DF2 made the structures and vibrations, from starts that learned potentials proposed, and r²SCAN+rVV10, optB88-vdW and RPBE are single points on those structures. optB88-vdW is close kin to rev-vdW-DF2, so their agreement shows little, and RPBE has no dispersion, so it binds large fragments too weakly. A star marks what is adsorbed. Each fragment is alone in its cell on a clean face, where a film that grows is crowded and rough. Energies are electronic, with no zero-point energy unless they say so. The slab is Al66Ta18, with its lowest 48 atoms held, in a cell of 1.40 nm² by 25 Å, with a dipole correction. Its k-mesh is 2×2 shifted for structures and 3×3 for energies, which are extrapolated from a Gaussian smearing of 0.2 eV. Each energy had a search for lower electronic states. rev-vdW-DF2's also tested for a magnet, and the other methods have spin only where it found one. Free molecules and solids were relaxed in rev-vdW-DF2 too, in cells and meshes of their own, and each method has one cutoff for them and the slab. Atoms count as bonded within 1.22 times the sum of their covalent radii plus 0.1 Å, and hollows of different stacking aren't told apart. Wavenumbers are with the slab held still, so by the reduced mass the stretch of a bond to one of its atoms is too low, by up to about half where that atom is much the lighter.", "search": "The learned potential PET-MAD relaxed 112 starts, which were made by docking it at random sites. It then tried 96 changes to the lowest. Another learned potential relaxed 144 more starts. DFT relaxed 5 of the proposed structures.", "known_errors": ["Against 9 binding energies of H, O and small molecules on Ru, Rh and Ir, derived from measurements, the mean absolute error was 0.33 eV (29% of the mean size) in rev-vdW-DF2, 0.49 (43%) in r²SCAN+rVV10, 0.33 (29%) in optB88-vdW and 0.29 (25%) in RPBE. In rev-vdW-DF2, all of them were too strong. RPBE's error is mostly that of NH₃ and two alkanes, which it binds too weakly or not at all. In rev-vdW-DF2, 7 differences between them of over 0.2 eV (0.61 on average) were 25% off, and 100% had the right sign. So rev-vdW-DF2 missed our pass mark (0.2 eV and 25%, with differences under 50% off and 85% right in sign). Trends between faces are barely tested. No measured case had a halogen, a precursor or a large ligand, or was on Mo or a compound.", "A random 75 early fragments were searched again, about three times as hard and from another seed. In rev-vdW-DF2 that found a state over 0.1 eV lower (3% of a mean formation energy) in 6 of them, by at most 0.8 eV. The larger ones among them had had about 50 to 65 starts on PET-MAD, where later ones have 112."], "formation_energy_eV": {"reaction": "5 CH4(g) → cyclo[CCHCHCHCH]* + 8 H2(g)", "rev-vdW-DF2": 5.75, "r²SCAN+rVV10": 6.59, "optB88-vdW": 5.65, "RPBE": 6.94, "range": "1.29 eV, 21% of their mean size (0.94 eV without RPBE)", "signs": "agree"}, "in_rev-vdW-DF2": {"bonded": "C to 2 Al; C to 1 Al", "bonds_to_the_slab_Å": {"C1–Al(s)": [1.99, 2.18], "C8–Al(s)": [2.18]}, "own_bonds_Å": {"C1–C2": 1.43, "C2–H3": 1.09, "C2–C4": 1.4, "C4–H5": 1.09, "C4–C6": 1.41, "C6–H7": 1.09, "C1–C8": 1.48, "C6–C8": 1.42, "C8–H9": 1.09}, "bader_charge_e": -1.49, "bader_charges_e": {"C1": -1.01, "C2": -0.07, "H3": -0.01, "C4": -0.05, "H5": 0.02, "C6": -0.06, "H7": 0.03, "C8": -0.37, "H9": 0.03}, "work_function_eV": {"clean": 4.01, "with_it": 4.34}, "largest_move_of_a_slab_atom_Å": 0.2, "wavenumbers_cm-1": "57 83 137 199 207 300 584 592 721 728 805 823 837 876 990 1025 1048 1101 1154 1261 1310 1407 1423 3073 3077 3107 3123", "poses_and_their_eV_above_it_on_the_structures_mesh": [["C to 2 Al; C to 1 Al", 0.0], ["C to 2 Al and 1 Ta; C to 1 Al (×2)", 0.14], ["C to 2 Al; C to 1 Al", 0.17], ["C to 2 Al and 1 Ta; C to 1 Al (×2); C to 1 Al and 1 Ta", 0.53]], "structure_Å": "C1 0.00 0.00 1.69; C2 -0.18 1.24 2.39; H3 0.42 2.14 2.20; C4 -1.22 1.13 3.32; H5 -1.56 1.92 3.98; C6 -1.76 -0.16 3.24; H7 -2.57 -0.56 3.85; C8 -1.05 -0.88 2.24; H9 -1.06 -1.97 2.13; Al(s) -1.53 -0.37 0.18; Al(s) 1.25 -0.38 0.20"}, "run_times": ["a search for a fragment's poses with the learned potential PET-MAD (93 atoms): 539 s on 16 vCPUs (AMD EPYC).", "relaxations with a learned potential, and not DFT (93 atoms): 18 s on one shared H100.", "rev-vdW-DF2 relaxation of a slab, 6 runs (84 to 93 atoms): 35 to 526 s each on 16 vCPUs (AMD EPYC, Intel Xeon).", "rev-vdW-DF2 single point on a slab, with a search for lower electronic states, 3 runs (84 to 93 atoms): 18 to 275 s each on 16 vCPUs (AMD EPYC, Intel Xeon).", "r²SCAN+rVV10 single point on a slab, with a search for lower electronic states, 2 runs (84 to 93 atoms): 126 to 464 s each on 16 vCPUs (AMD EPYC, Intel Xeon).", "optB88-vdW single point on a slab, with a search for lower electronic states, 2 runs (84 to 93 atoms): 29 to 46 s each on 16 vCPUs (AMD EPYC).", "RPBE single point on a slab, with a search for lower electronic states, 2 runs (84 to 93 atoms): 28 to 241 s each on 16 vCPUs (AMD EPYC, Intel Xeon).", "rev-vdW-DF2 force constants of an adsorbate by finite differences in the DFT code, 2 runs (93 atoms): 359 to 642 s each on 16 vCPUs (AMD EPYC, Intel Xeon)."]}